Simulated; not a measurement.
{"fragment": "SiFCH3", "formula": "SiCH3F", "face": "PtSi(011)", "about": "Part of a network of reactions for the thermal atomic layer deposition of PtSi on itself. The slab was cut from the crystal at rev-vdW-DF2's lattice (a = 5.657, b = 3.626, c = 5.967 Å), and is 8.2 Å thick, with its lowest 50% of atoms held and Si outermost. In rev-vdW-DF2 it had the lowest surface energy of 37 endings of 9 low-index faces that aren't polar, each in its smallest cell, at chemical potentials midway between those of the film's equilibria with its two neighbouring solids. In rev-vdW-DF2's tests of this slab with Cl, CO and an adatom, a finer k-mesh than the energies' moved an energy of adsorption by up to 0.02 eV (1.4%), and more held layers by 0.11 eV (9.7%), where the percentages are of those energies' mean size.", "method": "Plane-wave PAW DFT. rev-vdW-DF2 made the structures and vibrations, from starts that learned potentials proposed, and r²SCAN+rVV10, optB88-vdW and RPBE are single points on those structures. optB88-vdW is close kin to rev-vdW-DF2, so their agreement shows little, and RPBE has no dispersion, so it binds large fragments too weakly. A star marks what is adsorbed. Each fragment is alone in its cell on a clean face, where a film that grows is crowded and rough. Energies are electronic, with no zero-point energy unless they say so. The slab is Pt48Si48, with its lowest 48 atoms held, in a cell of 1.58 nm² by 25 Å, with a dipole correction. Its k-mesh is 2×2 shifted for structures and 2×2 shifted for energies, which are extrapolated from a Gaussian smearing of 0.2 eV. Each energy had a search for lower electronic states. rev-vdW-DF2's also tested for a magnet, and the other methods have spin only where it found one. Free molecules and solids were relaxed in rev-vdW-DF2 too, in cells and meshes of their own, and each method has one cutoff for them and the slab. Atoms count as bonded within 1.22 times the sum of their covalent radii plus 0.1 Å, and hollows of different stacking aren't told apart. Wavenumbers are with the slab held still, so by the reduced mass the stretch of a bond to one of its atoms is too low, by up to about half where that atom is much the lighter.", "search": "The learned potential PET-MAD relaxed 112 starts, which were made by docking it at random sites. It then tried 64 changes to the lowest. Another learned potential relaxed 144 more starts. DFT relaxed 5 of the proposed structures.", "known_errors": ["Against 9 binding energies of H, O and small molecules on Ru, Rh and Ir, derived from measurements, the mean absolute error was 0.33 eV (29% of the mean size) in rev-vdW-DF2, 0.49 (43%) in r²SCAN+rVV10, 0.33 (29%) in optB88-vdW and 0.29 (25%) in RPBE. In rev-vdW-DF2, all of them were too strong. RPBE's error is mostly that of NH₃ and two alkanes, which it binds too weakly or not at all. In rev-vdW-DF2, 7 differences between them of over 0.2 eV (0.61 on average) were 25% off, and 100% had the right sign. So rev-vdW-DF2 missed our pass mark (0.2 eV and 25%, with differences under 50% off and 85% right in sign). Trends between faces are barely tested. No measured case had a halogen, a precursor or a large ligand, or was on Mo or a compound.", "A random 75 early fragments were searched again, about three times as hard and from another seed. In rev-vdW-DF2 that found a state over 0.1 eV lower (3% of a mean formation energy) in 6 of them, by at most 0.8 eV. The larger ones among them had had about 50 to 65 starts on PET-MAD, where later ones have 112."], "first_starts_that_became_something_else_on_PET-MAD": {"SiCH3* + F*": 11}, "formation_energy_eV": {"reaction": "CH4(g) + SiH4(g) + HF(g) → SiFCH3* + 3 H2(g)", "rev-vdW-DF2": -1.53, "r²SCAN+rVV10": -1.7, "optB88-vdW": -1.55, "RPBE": -0.98, "range": "0.72 eV, 50% of their mean size (0.17 eV without RPBE)", "signs": "agree"}, "in_rev-vdW-DF2": {"bonded": "Si to 2 Si", "bonds_to_the_slab_Å": {"Si5–Si(s)": [2.41, 2.42]}, "own_bonds_Å": {"C1–H2": 1.1, "C1–H3": 1.1, "C1–H4": 1.1, "C1–Si5": 1.87, "Si5–F6": 1.62}, "bader_charge_e": 0.21, "bader_charges_e": {"C1": -0.72, "H2": 0.03, "H3": 0.03, "H4": 0.03, "Si5": 1.7, "F6": -0.86}, "work_function_eV": {"clean": 5.07, "with_it": 4.96}, "largest_move_of_a_slab_atom_Å": 0.16, "wavenumbers_cm-1": "38 102 105 126 151 162 283 290 672 730 754 826 1218 1390 1396 2939 3019 3034", "poses_and_their_eV_above_it_on_the_structures_mesh": [["Si to 2 Si", 0.0], ["Si to 1 Pt and 1 Si", 0.02], ["Si to 2 Si", 0.02]], "structure_Å": "C1 0.00 0.00 2.81; H2 0.64 0.65 3.42; H3 -0.64 -0.60 3.47; H4 -0.64 0.62 2.16; Si5 1.06 -1.15 1.77; F6 1.93 -2.04 2.81; Si(s) 0.04 -2.43 0.01; Si(s) 2.29 -0.06 -0.01"}, "run_times": ["a search for a fragment's poses with the learned potential PET-MAD (102 atoms): 669 s on 16 vCPUs (Intel Xeon).", "relaxations with a learned potential, and not DFT (102 atoms): 19 s on one shared H100.", "rev-vdW-DF2 relaxation of a slab, 6 runs (96 to 102 atoms): 43 to 537 s each on 16 vCPUs (AMD EPYC, Intel Xeon).", "rev-vdW-DF2 single point on a slab, with a search for lower electronic states, 4 runs (96 to 102 atoms): 25 to 1,246 s each on 16 vCPUs (AMD EPYC, Intel Xeon).", "r²SCAN+rVV10 single point on a slab, with a search for lower electronic states, 2 runs (96 to 102 atoms): 137 to 166 s each on 16 vCPUs (AMD EPYC).", "optB88-vdW single point on a slab, with a search for lower electronic states, 2 runs (96 to 102 atoms): 42 to 82 s each on 16 vCPUs (AMD EPYC, Intel Xeon).", "RPBE single point on a slab, with a search for lower electronic states, 2 runs (96 to 102 atoms): 25 to 53 s each on 16 vCPUs (AMD EPYC, Intel Xeon).", "rev-vdW-DF2 force constants of an adsorbate by finite differences in the DFT code (102 atoms): 658 s on 16 vCPUs (AMD EPYC)."]}